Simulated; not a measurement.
{"formula": "Ca2MnPd3Sb4", "space_group": "P-4m2", "property": "Mössbauer parameters", "of": {"nucleus": "121Sb"}, "method": {"name": "r²SCAN", "program": "dft", "known_error": "In our tests its isomer shifts missed 16 measured ones by 0.5 mm/s on average, and its quadrupole couplings missed 83 measured ones of various elements, three of them Sb's, by 10% in the median."}, "notes": ["The parameters are for atoms at rest. Velocities are for the γ ray of 37.13 keV. The coupling is eQVzz, for the ground level's tabulated quadrupole moment Q of −543 mb (Stone, IAEA, INDC(NDS)-0833, 2021). A site's number counts its element's sites in the structure's order.", "The hyperfine field rests on the calculated magnetic order, leaves out its orbital and dipolar parts, and isn't given as a value. At Sb in Pd₂MnSb it was 15% too large (Phys. Rev. C 13, OSTI 7362589).", "The isomer shift is against InSb, from the density at the nucleus by a straight line that is fitted to the measured shifts of 16 sites. In our tests that line put InSb itself at +0.47 mm/s, and not at zero. How well it ranks similar crystals hasn't been tested.", "Spin–orbit coupling is left out, which can move the gradients at and beside Sb. In our tests it moved some heavy elements' by next to nothing, and Bi's in Bi₂Se₃ by over half.", "The gradients are those of the magnetic state, whose order, uneven filling of the orbitals or slight distortion can give a site a gradient or an asymmetry that the structure's symmetry forbids.", "The remaining notes are on the crystal's structure and ground state.", "r²SCAN can give a metal moments that are too large, or that the real one lacks, and can choose the wrong order."], "structure": {"cell": {"a": 4.445, "c": 11.522}, "sites": [["Ca", "2g", 0, 0.5, 0.2436], ["Mn", "1a", 0, 0, 0], ["Pd", "1b", 0.5, 0.5, 0], ["Pd", "2g", 0, 0.5, 0.6356], ["Sb", "1c", 0.5, 0.5, 0.5], ["Sb", "1d", 0, 0, 0.5], ["Sb", "2g", 0, 0.5, 0.8629]], "relaxed_in": "r²SCAN", "starting_structure": "a calculated one from the Alexandria database"}, "values": {"sites": {"Sb1": {"isomer_shift_mm_per_s": -0.95, "quadrupole_coupling_mm_per_s": 8.83, "Vzz_1e21_V_per_m2": -20.1, "asymmetry": 0, "Vzz_axis": "along c", "contact_hyperfine_field_T": null}, "Sb2": {"isomer_shift_mm_per_s": -1.03, "quadrupole_coupling_mm_per_s": 9.26, "Vzz_1e21_V_per_m2": -21.1, "asymmetry": 0, "Vzz_axis": "along c", "contact_hyperfine_field_T": null}, "Sb3": {"isomer_shift_mm_per_s": 1.92, "quadrupole_coupling_mm_per_s": -3.12, "Vzz_1e21_V_per_m2": 7.13, "asymmetry": 0.32, "Vzz_axis": "at right angles to c", "contact_hyperfine_field_T": null}}, "mean_isomer_shift_mm_per_s": 0.47}, "ground_state": {"method": "r²SCAN", "program": "dft", "energy_above_hull_meV_per_atom": 48, "magnetic_order": "ferromagnetic"}, "notes_on_the_results": {"notes": ["At Sb1 the calculation gives a contact hyperfine field of −0.1 T, counted as positive along the crystal's net spin moment.", "At Sb2 the calculation gives a contact hyperfine field of −4.0 T, counted as positive along the crystal's net spin moment.", "At Sb3 the calculation gives a contact hyperfine field of −1.6 T, counted as positive along the crystal's net spin moment.", "By Löwdin's projections, Sb1's valence shell holds 1.68 s and 3.42 p electrons, of which the p orbital along the axis of Vzz holds 1.34 electrons, and the two across it 1.04 each on average; Sb2's valence shell holds 1.68 s and 3.42 p electrons, of which the p orbital along the axis of Vzz holds 1.35 electrons, and the two across it 1.03 each on average; Sb3's valence shell holds 1.58 s and 4.02 p electrons, of which the p orbital along the axis of Vzz holds 1.30 electrons, and the two across it 1.36 each on average. These counts move charge from anions to cations, so they compare only between sites with like neighbours, and to about 0.03 electron. In our tests such counts followed large changes of a gradient, but not always those of about 10%. In a few test crystals an s electron was worth about −19 mm/s of shift, and a p electron +1."]}, "run_times": {"this_property": ["r²SCAN single point with electric field gradients, 2 runs (10 atoms, spin-polarised): 74 s (784 k-points) and 1.8 min (1,620 k-points) on 16 vCPUs (AMD EPYC).", "r²SCAN single point (10 atoms, 512 k-points, spin-polarised): 54 s on 16 vCPUs (AMD EPYC).", "Together these used 62 vCPU-minutes."]}}